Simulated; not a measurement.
{"formula": "SrCu2Ga3", "space_group": "P6/mmm", "property": "electric field gradients and quadrupole couplings", "method": {"name": "r²SCAN", "program": "dft", "known_error": "In our tests on 74 crystals, 83 quadrupole couplings of various elements lay typically 10% from the measured ones, and within 25% four times in five, though small ones can be far off."}, "notes": ["The gradients are for atoms at rest. Vzz is the tensor's principal value of largest size. A coupling is the size of eQVzz/h, for the isotope's tabulated quadrupole moment Q (Stone, IAEA, INDC(NDS)-0833, 2021)."], "caution": "Some of these results are doubtful; see the notes after them.", "structure": {"cell": {"a": 5.452, "c": 4.085}, "sites": [["Sr", "1a", 0, 0, 0], ["Cu", "2c", "1/3", "2/3", 0], ["Ga", "3g", 0.5, 0, 0.5]], "relaxed_in": "r²SCAN", "starting_structure": "a calculated one from the Alexandria database"}, "values": {"sites": {"Sr": {"Vzz_1e21_V_per_m2": 3.95, "asymmetry": 0.0, "isotope": "87Sr", "quadrupole_coupling_size_MHz": 29.1, "highest_NQR_line_MHz": 4.85}, "Cu": {"Vzz_1e21_V_per_m2": -0.7, "asymmetry": 0.0, "Vzz_axis": "along c", "isotope": "63Cu", "quadrupole_coupling_size_MHz": 3.72, "highest_NQR_line_MHz": 1.86}, "Ga": {"Vzz_1e21_V_per_m2": -4.87, "asymmetry": 0.28, "isotope": "69Ga", "quadrupole_coupling_size_MHz": 20.1, "highest_NQR_line_MHz": 10.2}}}, "ground_state": {"method": "r²SCAN", "program": "dft", "energy_above_hull_meV_per_atom": 43, "magnetic_order": "none"}, "notes_on_the_results": {"notes": ["By Löwdin's projections, Cu's d orbitals hold 9.72 electrons, and dxy + dx²−y² − (dxz + dyz)/2 − dz² is +0.06, with z along the axis of Vzz. These counts move charge from anions to cations, so they compare only between sites with like neighbours, and to about 0.03 electron. A positive imbalance makes Vzz more positive, but uneven p orbitals, which aren't counted, often outweigh it.", "At Sr and Ga, a coarser mesh of k-points may change the gradient by up to a quarter, or by 0.04 × 10²¹ V/m² where it is small.", "The remaining notes are on the crystal's structure and ground state.", "Another structure of this formula, one from OQMD in space group Cmcm, lies 43 meV per atom below the crystal."]}, "run_times": {"this_property": ["r²SCAN single point with electric field gradients, 2 runs (6 atoms): 17 s (2,304 k-points) and 42 s (4,500 k-points) on 4 vCPUs.", "r²SCAN single point (6 atoms, 972 k-points): 18 s on 4 vCPUs (Intel Xeon).", "Together these used 5.1 vCPU-minutes."]}}